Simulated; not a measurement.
{"formula": "SrIrPtGa2", "space_group": "P4/nmm", "property": "orbital make-up of the electronic states", "method": {"name": "r²SCAN, with Löwdin's projections of the states", "program": "our DFT code", "known_error": "In our tests on 61 crystals, our DFT code and VASP agreed within 0.05 eV on a centre and 1 point on a share nine times in ten, but another choice of orbitals often changes a share by 10 to 60% of itself, and typically moves a centre by 0.1 eV, or by 0.3 for an early metal's d and 0.7 for a metal's p."}, "notes": ["Our DFT code projects the states on free atoms' orbitals, made orthogonal by Löwdin's method, and our own script averages over energy, so counts and shares are approximate.", "A shell's centre is the mean energy of the middle 80% of its filled states, over all its element's atoms, and its marks are the means around their 10% and 90% points. Its count includes its share of the bonds, so a formally empty shell has one too.", "Energies are from the Fermi level, and states are counted down to −12 eV, or −17 for Ga 4s and Ga 4p. A shell may have gaps between its marks, so its centre is a mean and needn't be a level. Weight in a distant band can pull a mark far out, and the centre too.", "Densities of states are of both spins, and are converged to about 5%, except beside narrow peaks and in dips. Those at the Fermi level are averaged over about 0.1 eV, so beside a steep edge they take in its tail.", "The rest of the states lies in shells that aren't named, such as most elements' outer s, or in no orbital, as between the atoms. Most metals' empty p shells aren't projected on, so their neighbours' counts and shares take in part of that weight.", "The empty d shell of Sr is projected on for the shares, and not for the counts.", "The d shell of Sr is wide enough to take in part of the neighbours' states, so its weight at the Fermi level can be too high.", "These states are calculated without spin–orbit coupling, which would split Ir 5d and Pt 5d."], "values": {"filled_shells": {"Ir 5d": {"electrons_per_atom": 8.2, "centre_eV": -2.35, "lower_mark_eV": -4.4, "upper_mark_eV": -1.0}, "Pt 5d": {"electrons_per_atom": 9.1, "centre_eV": -3.54, "lower_mark_eV": -5.0, "upper_mark_eV": -2.3}, "Ga 4s": {"electrons_per_atom": 1.3, "centre_eV": -6.76, "lower_mark_eV": -8.9, "upper_mark_eV": -1.7}, "Ga 4p": {"electrons_per_atom": 2.2, "centre_eV": -3.3, "lower_mark_eV": -6.4, "upper_mark_eV": -0.5}}, "states_at_the_fermi_level_per_eV_per_atom": 0.39, "mean_states_per_eV_per_atom_in_ranges_from_the_fermi_level": {"−1.5 to 0 eV": 0.54, "−0.3 to 0 eV": 0.4, "0 to 0.3 eV": 0.39, "0 to 1.5 eV": 0.37}, "shares_at_the_fermi_level_percent": {"Ga 4p": 39, "Ir 5d": 17, "Sr 4d": 15, "Pt 5d": 12, "Ga 4s": 7, "the rest": 9}, "states_at_the_fermi_level_per_eV_per_atom_of_its_element": {"Sr 4d": 0.3, "Ir 5d": 0.33, "Pt 5d": 0.24, "Ga 4s": 0.069, "Ga 4p": 0.38}}, "structure": {"origin_choice": 2, "cell": {"a": 4.352, "c": 10.23}, "sites": [["Sr", "2c", 0.25, 0.25, 0.2384], ["Ir", "2a", 0.75, 0.25, 0], ["Pt", "2c", 0.25, 0.25, 0.6285], ["Ga", "2b", 0.75, 0.25, 0.5], ["Ga", "2c", 0.25, 0.25, 0.8809]], "relaxed_in": "r²SCAN", "starting_structure": "a calculated one from the Open Quantum Materials Database"}, "ground_state": {"method": "r²SCAN", "program": "our DFT code", "energy_above_hull_meV_per_atom": 4, "magnetic_order": "none"}, "notes_on_the_results": {"notes": ["Within 1.5 eV of the Fermi level the density of states, per eV and atom and averaged over about 0.1 eV, is highest (1.07) at the lower end of that range. Within 1.5 eV of the Fermi level it is lowest (0.32) at +0.45 eV."]}, "run_times": {"this_property": ["Our DFT code, r²SCAN single point with density of states, 2 runs (10 atoms, 256 k-points, 1,575-point k-mesh for the density of states): 15 to 16 s each on 16 vCPUs (AMD EPYC).", "Of these, the runs added for the analysis of the shells (methods run: r²SCAN) used 4.3 vCPU-minutes.", "Of these, the runs added for the analysis of the Fermi level (methods run: r²SCAN) used 4.0 vCPU-minutes.", "A calculation may also rest on runs that weren't added for it."]}}